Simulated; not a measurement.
{"material": "amorphous Sb₆Se₉₄", "family": "selector and phase-change alloys", "design": {"base": "Se", "second": "Sb", "second_percent": 6, "third": null, "third_percent": 0, "fourth": null, "fourth_percent": 0}, "nominal_atomic_percent": {"Sb": 6.0, "Se": 94.0}, "method": "One cell of this glass, which learned potentials quenched from the melt and DFT then relaxed. One cell's values scatter about the glass's. The melts were cooled under a load, which was chosen to bring six trial glasses near their measured densities. So fast a quench leaves more disorder than a real glass has, and the composition may really crystallise or unmix. VASP then calculated the cells in r²SCAN+rVV10 at one k-point, without spin. A cell counts as relaxed if no force is over 0.15 eV/Å. A learned potential proposes how the ions follow a strain or a field, and directions in which it slides are pinned. That can leave one cell's modulus a fifth too high. The moduli are Voigt's averages, an upper bound. Neighbours are counted within 0.4 Å of the sum of their covalent radii but not across four-membered rings, and their means are over the atoms. The mean bond length averages each kind of bond's median. The formation energy is from the elements' crystals and molecules, whose runs had their own cutoff and k-meshes, with no correction. The electrons' responses are plain r²SCAN's. The spectrum is of independent electrons on a finer mesh, with the empty bands raised by HSE06's shift. Tauc's line is fitted where α is 100,000 to 400,000 per cm. The index is at 1550 nm, from that spectrum alone. The index leaves out the defects' absorption, below the Tauc gap or under 0.25 eV in r²SCAN. A nearly gapless cell's index can be a fifth from the others'.", "check_against_measurements": {"summary": "Against measurements on chalcogenide films and glasses, this method's mean error, and its root-mean-square error in a change, were: density 3% low and 4% (32 cases, and 1 with no value); Young's modulus 14% low and 20% (32 cases); index 7% high and 11% (18 cases); dielectric constant κ 4% high and 24% (8 cases, and 2 with no value); Tauc gap 22% low and 29% (27 cases). Over amorphous materials of all sorts, they were 1% high and 2% for 50 bond lengths, and 1% high and 13% for 53 coordination numbers. Between like materials the Tauc gap did no better than predicting no change. There were too few cases to judge dielectric constant κ. No formation energy or thermal conductivity was compared.", "properties": {"density": {"bar": "met", "least_change_taken_as_resolved": "10%"}, "Young's modulus": {"bar": "missed, with an error in a change of 20%, against a bar of 13% and 44% for predicting no change", "least_change_taken_as_resolved": "22%"}, "refractive index": {"bar": "missed, with an error in a change of 11%, against a bar of 3.5% and 22% for predicting no change", "least_change_taken_as_resolved": "13%"}, "mean bond length": {"bar": "missed, with an error in a change of 2.7% among films, against a bar of 2% and 22% for predicting no change", "least_change_taken_as_resolved": "4%"}, "mean coordination number": {"bar": "missed, with an error in a change of 13% (15% among films), against a bar of 10% and 69% for predicting no change", "least_change_taken_as_resolved": "17%"}}, "failed": {"Tauc gap, between like materials": "an error in a change of 29%, against a bar of 9% and 24% for predicting no change"}}, "atoms_in_the_cell": {"Sb": 6, "Se": 94}, "density_g_per_cm3": 4.445, "youngs_modulus_gpa": 13.602, "mean_coordination": 2.1, "mean_bond_length_angstrom": 2.42, "formation_energy_ev_per_atom": 0.055, "static_dielectric_constant": 12.026, "refractive_index": 2.848, "tauc_gap_ev": 1.398, "bulk_modulus_gpa": 11.873, "shear_modulus_gpa": 5.195, "electronic_dielectric_constant": 8.579, "hse06_gap_between_levels_at_gamma_ev": 0.689, "failures": [], "structure_from_the_learned_potential": {"cubic_cell_side_angstrom": 14.609, "positions_angstrom": {"Sb": [[1.164, 9.661, 11.79], [4.709, 6.995, 4.548], [4.53, 6.922, 14.132], [13.281, 6.43, 11.62], [7.859, 9.752, 5.022], [10.991, 3.523, 12.792]], "Se": [[13.401, 4.873, 2.132], [6.814, 1.858, 13.379], [9.481, 8.142, 1.193], [1.548, 3.705, 0.353], [6.226, 4.529, 8.692], [1.933, 1.401, 0.863], [0.418, 9.901, 8.087], [8.609, 13.616, 5.352], [11.862, 13.932, 10.211], [5.481, 13.975, 7.237], [13.235, 14.576, 6.785], [9.343, 10.861, 10.266], [10.361, 13.637, 3.733], [14.267, 2.962, 5.349], [1.442, 3.587, 12.655], [4.286, 4.927, 6.237], [7.697, 8.087, 8.341], [13.091, 14.449, 0.903], [5.214, 13.089, 12.418], [6.099, 9.014, 6.837], [8.291, 11.531, 1.259], [9.124, 5.684, 10.803], [5.134, 12.418, 9.054], [1.777, 0.553, 9.261], [13.367, 2.637, 9.99], [12.878, 3.883, 6.983], [11.544, 8.163, 2.441], [7.841, 1.722, 3.815], [13.823, 12.143, 4.492], [3.666, 4.223, 11.961], [2.888, 5.736, 10.285], [4.318, 11.592, 5.186], [8.505, 14.269, 11.328], [0.595, 8.021, 9.448], [1.91, 14.428, 11.474], [13.797, 8.352, 4.869], [2.482, 7.932, 5.604], [7.823, 0.355, 0.279], [3.958, 9.207, 2.555], [4.165, 1.89, 3.248], [11.074, 2.358, 0.71], [2.513, 12.516, 0.071], [10.09, 0.442, 14.372], [10.897, 3.002, 5.913], [0.375, 13.101, 6.414], [4.585, 7.32, 10.328], [1.034, 2.815, 9.488], [13.952, 12.193, 0.677], [11.14, 4.627, 10.11], [4.85, 12.718, 0.111], [11.72, 9.163, 5.495], [8.875, 6.069, 5.821], [0.321, 4.709, 3.933], [5.941, 3.511, 0.193], [7.546, 3.995, 10.686], [4.078, 0.5, 12.142], [6.706, 1.037, 8.245], [7.63, 5.502, 3.883], [2.41, 6.106, 7.126], [11.862, 9.717, 7.77], [4.06, 8.671, 12.19], [14.556, 7.988, 13.322], [2.335, 7.633, 1.825], [11.537, 5.902, 3.112], [10.143, 11.539, 2.783], [0.186, 0.68, 2.245], [1.976, 10.256, 14.372], [7.581, 9.319, 10.34], [2.691, 10.322, 7.58], [11.436, 7.527, 8.649], [5.9, 2.331, 4.848], [2.823, 0.494, 4.555], [8.813, 3.78, 2.856], [9.938, 8.932, 13.722], [7.594, 5.163, 0.315], [3.033, 12.889, 3.735], [10.19, 0.993, 10.369], [9.111, 4.011, 6.958], [6.179, 11.182, 3.674], [3.432, 5.676, 2.664], [11.492, 8.211, 10.877], [6.971, 6.751, 13.264], [11.633, 13.32, 7.979], [9.123, 11.306, 13.752], [12.704, 11.429, 13.49], [8.294, 12.832, 9.496], [2.843, 12.092, 9.213], [13.23, 2.188, 12.347], [5.733, 8.628, 1.047], [11.971, 5.72, 13.774], [5.048, 2.577, 9.036], [13.943, 11.62, 11.527], [0.279, 10.277, 3.788], [8.988, 11.619, 6.48]]}}, "structure_relaxed_by_dft": {"cubic_cell_side_angstrom": 14.496, "positions_angstrom": {"Sb": [[1.084, 9.404, 11.802], [4.732, 6.975, 4.373], [4.174, 7.031, 13.957], [13.082, 6.229, 11.587], [7.734, 9.619, 5.013], [10.856, 3.371, 12.772]], "Se": [[13.368, 4.686, 2.158], [6.866, 1.936, 13.309], [9.447, 8.052, 1.251], [1.423, 3.543, 0.431], [6.21, 4.649, 8.465], [1.993, 1.257, 0.798], [0.34, 9.966, 8.044], [8.426, 13.464, 5.388], [11.803, 13.664, 10.097], [5.45, 13.897, 7.315], [13.111, 14.474, 6.704], [9.315, 10.777, 10.195], [10.256, 13.431, 3.842], [14.298, 2.906, 5.378], [1.269, 3.626, 12.603], [4.332, 4.898, 6.031], [7.742, 7.991, 8.264], [12.969, 14.085, 1.037], [5.171, 13.119, 12.379], [6.007, 8.842, 6.848], [8.248, 11.421, 1.286], [9.001, 5.613, 10.794], [5.027, 12.39, 9.129], [1.837, 0.757, 9.112], [13.25, 2.558, 9.946], [12.803, 3.801, 6.934], [11.604, 8.052, 2.339], [7.951, 1.734, 3.714], [13.79, 12.01, 4.553], [3.565, 4.339, 12.057], [2.87, 5.475, 10.073], [4.312, 11.492, 5.21], [8.511, 14.123, 11.38], [0.639, 8.135, 9.431], [2.004, 0.07, 11.338], [13.826, 8.211, 4.913], [2.551, 7.908, 5.487], [7.748, 0.34, 0.311], [3.943, 9.286, 2.509], [4.248, 1.921, 3.288], [11.024, 2.242, 0.83], [2.358, 12.433, 0.034], [10.032, 0.329, 14.352], [10.829, 2.902, 5.884], [0.436, 13.05, 6.448], [4.454, 7.214, 9.942], [0.99, 2.98, 9.386], [13.479, 11.768, 0.663], [11.014, 4.499, 10.101], [4.675, 12.812, 0.157], [11.711, 9.014, 5.409], [8.902, 6.049, 5.688], [0.418, 4.653, 3.946], [5.866, 3.489, 0.257], [7.404, 3.959, 10.506], [4.178, 0.727, 12.003], [6.573, 1.124, 8.374], [7.649, 5.512, 3.718], [2.35, 5.942, 6.823], [11.739, 9.585, 7.704], [3.854, 8.675, 11.7], [14.339, 7.833, 13.343], [2.2, 7.736, 1.846], [11.56, 5.843, 3.136], [10.026, 11.326, 2.902], [0.319, 0.42, 2.211], [2.104, 10.15, 14.218], [7.602, 9.177, 10.289], [2.622, 10.434, 7.538], [11.471, 7.365, 8.559], [6.061, 2.347, 4.825], [2.923, 0.571, 4.648], [8.844, 3.816, 2.679], [9.697, 8.756, 13.594], [7.333, 5.329, 0.24], [3.008, 12.848, 3.821], [10.192, 0.897, 10.327], [9.061, 4.017, 6.876], [6.111, 11.095, 3.614], [3.374, 5.751, 2.416], [11.407, 8.116, 10.789], [6.538, 6.602, 12.904], [11.531, 13.159, 7.841], [9.16, 11.2, 13.699], [12.613, 11.41, 13.024], [8.142, 12.729, 9.522], [2.699, 12.138, 9.229], [13.173, 2.124, 12.326], [5.582, 8.723, 0.847], [11.805, 5.592, 13.737], [4.873, 2.774, 8.801], [14.248, 11.707, 11.395], [0.397, 10.169, 3.833], [8.782, 11.49, 6.549]]}}, "run_times": ["melt and quench on a learned NEP in LAMMPS, and an anneal on PET-MAD-S 1.6, 6 runs (100 atoms): 700 to 732 s each on 4 vCPUs (Intel Xeon).", "r²SCAN+rVV10 relaxation in VASP, 6 runs (100 atoms): 692 to 1,727 s each on 16 vCPUs (AMD EPYC, Intel Xeon).", "r²SCAN response to a field in VASP, 4 runs (100 atoms): 1,828 to 3,746 s each on 16 vCPUs (AMD EPYC, Intel Xeon).", "r²SCAN+rVV10 force constants in VASP, 3 runs (100 atoms): 477 to 1,543 s each on 16 vCPUs (AMD EPYC, Intel Xeon).", "r²SCAN+rVV10 elastic constants in VASP, 6 runs (100 atoms): 804 to 1,468 s each on 16 vCPUs (AMD EPYC, Intel Xeon).", "HSE06 levels in VASP, 4 runs (100 atoms): 191 to 447 s each on 16 vCPUs (AMD EPYC, Intel Xeon).", "r²SCAN optical spectrum in VASP, 4 runs (100 atoms): 431 to 1,025 s each on 16 vCPUs (AMD EPYC, Intel Xeon).", "r²SCAN+rVV10 force constants in VASP, with no result: 467 s on 16 vCPUs (AMD EPYC)."]}